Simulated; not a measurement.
{"formula": "FeS2", "space_group": "Pnnm", "property": "relaxed structure and formation energy", "method": {"name": "r²SCAN", "program": "dft", "known_error": "On compounds other than oxides and halides in our tests, it missed measured formation enthalpies by 0.06 eV per atom and volumes by 1.6% on average. Its competing phases and elements may have used one too. Put on one zero, their energies agreed within 0.13 meV per atom in nine of ten, but about one magnetic run in fifty ended in another state."}, "notes": ["A learned potential took the relaxation's first steps, and DFT finished it. No distortion of lower symmetry was looked for, except any that an order of spins or orbitals brings, so the crystal may be unstable against one.", "The hull is built from a list of measured and predicted phases of these elements, in the same method. Most of those were relaxed by a learned potential and then loosely by DFT, which in a few left the potential's cell as it was.", "In our tests the cohesive energies of 22 transition metals missed by 0.4 eV per atom on average, and a compound carries its elements' errors in proportion.", "The gap in r²SCAN is typically 20 to 30% too narrow, by our tests."], "structure": {"cell": {"a": 4.431, "b": 5.401, "c": 3.379}, "sites": [["Fe", "2a", 0, 0, 0], ["S", "4g", 0.201, 0.3778, 0]], "relaxed_in": "r²SCAN", "before_relaxation": {"source": "a measured one from the Crystallography Open Database", "space_group": "Pnnm", "cell": {"a": 4.445, "b": 5.425, "c": 3.386}, "sites": [["Fe", "2a", 0, 0, 0], ["S", "4g", 0.2004, 0.3787, 0]]}}, "values": {"formation_energy_eV_per_atom": -0.518, "energy_above_hull_meV_per_atom": 0, "cohesive_energy_eV_per_atom": 4.04, "band_gap_eV": 1.34, "gap_is_direct": false, "least_direct_gap_eV": 1.59, "density_g_per_cm3": 4.93, "volume_Å3_per_atom": 13.48, "magnetic_order": "none", "dimensions_of_bonding": 3, "is_polar": false, "nearest_neighbours_Å": {"S–S": 2.22, "Fe–S": 2.23}, "neighbours": {"Fe": "6 S (2 at 2.23 and 4 at 2.25 Å) [FeS₆ octahedron, angles 82 to 98°]", "S": "1 S at 2.22 Å and 3 Fe (1 at 2.23 and 2 at 2.25 Å)"}, "shortest_distances_of_other_pairs_Å": {"Fe–Fe": 3.38}, "lowest_mixture_of_other_formulas": [{"formula": "Fe3S4", "space_group": "Fd-3m", "share_of_atoms": 0.778, "formation_energy_eV_per_atom": -0.545, "structure_is_from": "the Materials Project"}, {"formula": "S", "share_of_atoms": 0.222}], "energy_above_that_mixture_meV_per_atom": -94}, "measured": ["Measured at an unlisted temperature: a = 4.445 Å, b = 5.425 Å and c = 3.386 Å (Rieder et al., International Journal of Coal Geology, 2006; COD 9013067). The relaxed volume is 1.0% smaller. In the measured cell, the relaxed fractional coordinates put every atom within 0.01 Å of its measured place.", "Measurements find no magnetic order, down to 4 K, by magnetic susceptibility, on a natural single crystal (Garg et al., Hyperfine Interactions, 1991).", "The measured bulk modulus is 146.5 GPa (quoted by Gudelli et al., arXiv:1311.1572, 2013).", "The measured heat capacity is 20.81 J/(K·mol of atoms), at 298 K (assessed by Robie and Hemingway, U.S. Geological Survey Bulletin 2131, 1995).", "The measured standard entropy is 17.97 J/(K·mol of atoms), at 298 K (assessed by Robie and Hemingway, U.S. Geological Survey Bulletin 2131, 1995).", "The measured highest zone-centre phonon that isn't an LO mode is 455 cm⁻¹ (quoted by Gudelli et al., arXiv:1311.1572, 2013).", "The measured isomer shift of its Fe atoms is 0.277 mm/s, against α-iron, at 298 K, by Mössbauer spectroscopy, on powders (Evans et al., Geochimica et Cosmochimica Acta, 1982).", "The measured quadrupole splitting of its Fe atoms is 0.503 mm/s, at 298 K, by Mössbauer spectroscopy, on powders (Evans et al., Geochimica et Cosmochimica Acta, 1982).", "Measured: cohesive energy 3.92 eV per atom (marcasite).", "Measured: density 4.9 g/cm³ (marcasite).", "Measured: density 4.9 g/cm³ (marcasite, mineral specific gravity).", "Measured: density 4.89 g/cm³ (marcasite, from specific gravity).", "Measured: formation enthalpy -169.4 kJ/mol (marcasite, 298 K).", "Measured: formation enthalpy -169.5 kJ/mol (marcasite, 298.15 K).", "Measured: formation enthalpy -169.4 kJ/mol, or -0.5852 eV/atom (marcasite, 298 K).", "Measured: volume 13.61 Å³/atom (diffraction)."], "notes_on_the_results": {"notes": ["Through its 6 S, Fe shares edges with 2 Fe, and corners with 8 Fe (Fe–S–Fe 120°).", "The formation energy is relative to ferromagnetic bcc Fe and orthorhombic S₈.", "Another structure of this formula, a measured one (COD 7700358) in space group Pa-3, lies 11 meV per atom above the crystal.", "The relaxed crystal is itself among the listed phases, one from the Materials Project, and the Materials Project or the COD lists a sample in its space group.", "This formula's usual form at room temperature is the measured one in space group Pa-3, though that isn't the lowest in this calculation.", "This is the lowest state found from six collinear starts. With the two compared states relaxed and with the full k-points, the best magnetic state is antiferromagnetic, with moments of up to 3.1 μB, and lies 364 meV per Fe higher.", "The band gap is indirect, from a point near k = (0.43, 0, 0) to the zone-boundary point k = (0, 0.5, 0.5). The least direct gap lies at a point near k = (0.43, 0, 0.15). Here k is in the reciprocal axes of the conventional cell."]}, "run_times": {"relaxation_and_ground_state": ["r²SCAN single point, 9 runs: from 7 s (6 atoms, 72 k-points, light settings) to 56 s (12 atoms, 192 k-points, spin-polarised, light settings) on 4 vCPUs (Intel Xeon), summing to 4.2 min.", "r²SCAN single point, 2 runs (spin-polarised): 14 s (6 atoms, 840 k-points) and 49 s (12 atoms, 160 k-points, light settings) on 16 vCPUs (Intel Xeon).", "r²SCAN relaxation (6 atoms, 120 k-points, 6 steps): 14 s on 4 vCPUs (Intel Xeon).", "r²SCAN relaxation (6 atoms, 400 k-points, spin-polarised, 6 steps): 47 s on 16 vCPUs (Intel Xeon).", "r²SCAN single point with band energies, 2 runs (6 atoms, 120 k-points): 6 s (bands at 151 k-points) and 6 s (bands at 35 k-points) on 4 vCPUs (Intel Xeon).", "Together these used 48 vCPU-minutes."]}}